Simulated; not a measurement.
{"formula": "Sc6Rh5Al", "space_group": "Immm", "property": "relaxed structure and formation energy", "method": {"name": "r²SCAN", "program": "dft", "known_error": "On alloys and other crystals with few anions or none in our tests, it missed measured formation enthalpies by 0.05 eV per atom and volumes by 1.5% on average. Its competing phases and elements may have used any of our builds. Put on one zero, their energies agreed within 0.13 meV per atom in nine of ten, but about one magnetic run in fifty ended in another state."}, "notes": ["A learned potential took the relaxation's first steps, and DFT finished it. No distortion of lower symmetry was looked for, except any that an order of spins or orbitals brings, so the crystal may be unstable against one.", "The hull is built from a list of measured and predicted phases of these elements, in the same method. Most of those were relaxed by a learned potential and then loosely by DFT, which in a few left the potential's cell as it was.", "In our tests the cohesive energies of 22 transition metals missed by 0.4 eV per atom on average, and a compound carries its elements' errors in proportion.", "The states at the Fermi level are averaged over about 0.1 eV.", "A label such as Sc1 counts that element's sites, in the structure's order.", "The formation energy is relative to hcp Sc (ferromagnetic in r²SCAN, unlike the real metal; the moments lower that metal by about 40 meV per Sc atom), fcc Rh and fcc Al.", "Our list of phases has no other structure of this formula, so none was compared."], "structure": {"cell": {"a": 4.563, "b": 6.507, "c": 13.741}, "sites": [["Sc", "4g", 0, 0.2397, 0], ["Sc", "8l", 0, 0.2547, 0.3299], ["Rh", "2b", 0, 0.5, 0.5], ["Rh", "4i", 0, 0, 0.1678], ["Rh", "4j", 0.5, 0, 0.3377], ["Al", "2c", 0.5, 0.5, 0]], "relaxed_in": "r²SCAN", "before_relaxation": {"source": "a calculated one from the Alexandria database", "space_group": "Immm", "cell": {"a": 4.544, "b": 6.632, "c": 13.738}, "sites": [["Sc", "4g", 0, 0.239, 0], ["Sc", "8l", 0, 0.2549, 0.3302], ["Rh", "2b", 0, 0.5, 0.5], ["Rh", "4i", 0, 0, 0.1686], ["Rh", "4j", 0.5, 0, 0.3387], ["Al", "2c", 0.5, 0.5, 0]]}}, "values": {"formation_energy_eV_per_atom": -0.942, "energy_above_hull_meV_per_atom": 39, "cohesive_energy_eV_per_atom": 5.52, "band_gap_eV": 0.0, "states_at_fermi_level_per_eV_per_atom": 0.4, "unenhanced_sommerfeld_coefficient_mJ_per_K2_per_mol_of_atoms": 0.94, "density_g_per_cm3": 6.6, "volume_Å3_per_atom": 17.0, "magnetic_order": "none", "dimensions_of_bonding": 3, "is_polar": false, "nearest_neighbours_Å": {"Sc–Rh": 2.76, "Sc–Al": 2.84}, "neighbours": {"Sc1": "6 Rh (2 at 2.76, 2 at 2.78 and 2 at 2.80 Å), 2 Al at 2.84 Å and 6 Sc (1 at 3.12, 4 at 3.27 and 1 at 3.39 Å)", "Sc2": "7 Rh at 2.78 to 2.83 Å, 1 Al at 2.87 Å and 6 Sc at 3.17 to 3.31 Å", "Rh1": "8 Sc (4 at 2.76 and 4 at 2.83 Å), 4 Rh at 3.24 Å and 2 Al at 3.25 Å", "Rh2": "8 Sc at 2.78 Å and 6 Rh (2 at 3.24, 2 at 3.25 and 2 at 3.26 Å)", "Rh3": "8 Sc (4 at 2.80 and 4 at 2.82 Å), 2 Al at 3.19 Å and 4 Rh (2 at 3.25 and 2 at 3.26 Å)", "Al": "8 Sc (4 at 2.84 and 4 at 2.87 Å) and 6 Rh (4 at 3.19 and 2 at 3.25 Å)"}, "lowest_mixture_of_other_formulas": [{"formula": "ScRh", "space_group": "Pm-3m", "share_of_atoms": 0.7, "formation_energy_eV_per_atom": -1.075, "structure_is_from": "the Materials Project"}, {"formula": "Sc4RhAl", "space_group": "F-43m", "share_of_atoms": 0.15, "formation_energy_eV_per_atom": -0.567, "structure_is_from": "Alexandria"}, {"formula": "Sc6Rh5Al7", "space_group": "P6_3/mcm", "share_of_atoms": 0.15, "formation_energy_eV_per_atom": -0.96, "structure_is_by_analogy": true}], "energy_above_that_mixture_meV_per_atom": 39}, "notes_on_the_results": {"notes": ["No lower state came from starting with parallel spins."]}, "run_times": {"relaxation_and_ground_state": ["The learned potential PET-MAD, first guess at the structure, which DFT may not use (12 atoms): 15 s on 4 vCPUs (AMD EPYC).", "r²SCAN single point, 4 runs (12 atoms): from 14 s (160 k-points, light settings) to 30 s (160 k-points, spin-polarised, light settings) on 4 vCPUs (AMD EPYC), summing to 83 s.", "r²SCAN single point (12 atoms, 480 k-points): 11 s on 16 vCPUs (AMD EPYC).", "r²SCAN relaxation, 2 runs (12 atoms, 5 steps): 12 s (192 k-points) and 23 s (480 k-points) on 16 vCPUs (AMD EPYC).", "r²SCAN single point with band energies (12 atoms, 240 k-points, bands at 193 k-points): 17 s on 16 vCPUs (AMD EPYC).", "Together these used 23 vCPU-minutes."]}}